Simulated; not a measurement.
{"formula": "Ba2AlSnTe5", "space_group": "Cmc2_1", "property": "Mössbauer parameters", "of": {"nucleus": "119Sn"}, "method": {"name": "r²SCAN+rVV10", "program": "dft", "known_error": "In our tests its isomer shifts missed 27 measured ones by 0.12 mm/s on average, and its splittings were typically a quarter off, and too large for tin(II)."}, "notes": ["The parameters are for atoms at rest. Velocities are for the γ ray of 23.87 keV. The splitting has the sign of eQVzz, for the excited level's tabulated quadrupole moment Q of −132 mb (Stone, IAEA, INDC(NDS)-0833, 2021).", "The isomer shift is against CaSnO₃ or SnO₂, from the density at the nucleus by a straight line that is fitted to the measured shifts of 27 sites. How well it ranks similar crystals hasn't been tested.", "Spin–orbit coupling is left out, which can move the gradients at and beside Sn and Te. In our tests it moved some heavy elements' by next to nothing, and Bi's in Bi₂Se₃ by over half."], "structure": {"cell": {"a": 4.519, "b": 20.685, "c": 13.567}, "sites": [["Ba", "4a", 0, 0.1114, 0], ["Ba", "4a", 0, 0.1232, 0.3781], ["Al", "4a", 0, 0.4311, 0.2409], ["Sn", "4a", 0, 0.2194, 0.6578], ["Te", "4a", 0, 0.0504, 0.6347], ["Te", "4a", 0, 0.2798, 0.0102], ["Te", "4a", 0, 0.3102, 0.3109], ["Te", "4a", 0, 0.3567, 0.6866], ["Te", "4a", 0, 0.498, 0.4019]], "relaxed_in": "r²SCAN+rVV10", "starting_structure": "a calculated one from the Alexandria database"}, "values": {"sites": {"Sn": {"isomer_shift_mm_per_s": 2.83, "quadrupole_splitting_mm_per_s": 0.38, "Vzz_1e21_V_per_m2": -4.6, "asymmetry": 0.21, "Vzz_axis": "towards a neighbouring Te"}}}, "ground_state": {"method": "r²SCAN+rVV10", "program": "dft", "energy_above_hull_meV_per_atom": 36, "magnetic_order": "none"}, "notes_on_the_results": {"notes": ["By Löwdin's projections, Sn's valence shell holds 1.67 s and 2.04 p electrons, of which the p orbital along the axis of Vzz holds 0.70 electrons, and the two across it 0.67 each on average. These counts move charge from anions to cations, so they compare only between sites with like neighbours, and to about 0.03 electron. In our tests an imbalance of under 0.2 electron followed the gradient poorly. In a few test crystals an s electron was worth about +3.6 mm/s of shift, and a p electron −0.4."]}, "run_times": {"this_property": ["r²SCAN+rVV10 single point with electric field gradients, 2 runs (18 atoms): 35 s (144 k-points) and 2.0 min (360 k-points) on 16 vCPUs (Intel Xeon).", "r²SCAN+rVV10 single point (18 atoms, 144 k-points): 62 s on 16 vCPUs (Intel Xeon).", "Together these used 57 vCPU-minutes."]}}